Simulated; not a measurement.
{"formula": "GdYH2I4", "space_group": "P-6m2", "property": "effective masses", "method": {"name": "r²SCAN+rVV10 without spin–orbit coupling or phonons, as the bare bands' conductivity masses, averaged over each edge's carriers at 300 K", "program": "The DFT code and BoltzTraP2 26.3.1"}, "notes": ["A carrier's mass is the harmonic mean over directions.", "The distance to the next band is the least at one k-point, among the states within 0.1 eV of the edge.", "Spin–orbit coupling on its heavy atoms can change the masses markedly.", "The moments are held in their order, which a real crystal may have lost at 300 K. Another order, even of nearly the same energy, can halve or double a heavy mass.", "Values are capped at 50 mₑ. A heavier mass is only rough, and the interpolation's noise can make it far too light.", "The magnetic cell is 4 times as large as the crystal's primitive cell. That folds the bands, so the next band can be the same one, brought from another wavevector.", "The remaining notes are on the crystal's structure and ground state.", "The gap of a halide in r²SCAN+rVV10 is typically 25 to 35% too narrow, by our tests.", "With spin–orbit coupling a gap in r²SCAN+rVV10 is usually too narrow, so it needn't be nearer the real one than the gap without.", "r²SCAN+rVV10 can choose the wrong magnetic order, or give one to a crystal that really has none."], "caution": "Some of these results are doubtful; see the notes after them.", "values": {"electron_mass_mₑ": "over 50", "electron_masses_by_direction_mₑ": {"in the ab plane": "over 50", "along c": "over 50"}, "electron_density_of_states_mass_mₑ": 26, "effective_density_of_conduction_states_at_300_K_per_cm3": 3.3e+21, "distance_to_the_next_conduction_band_of_its_spin_eV": 0.0, "hole_mass_mₑ": 1.2, "hole_masses_by_direction_mₑ": {"in the ab plane": 1.4, "along c": 0.92}, "hole_density_of_states_mass_mₑ": 2.0, "effective_density_of_valence_states_at_300_K_per_cm3": 6.9e+19, "distance_to_the_next_valence_band_of_its_spin_eV": 0.21}, "structure": {"cell": {"a": 4.003, "c": 15.452}, "sites": [["Gd", "1a", 0, 0, 0], ["Y", "1b", 0, 0, 0.5], ["H", "1c", "1/3", "2/3", 0], ["H", "1f", "2/3", "1/3", 0.5], ["I", "2h", "1/3", "2/3", 0.3637], ["I", "2i", "2/3", "1/3", 0.1377]], "relaxed_in": "r²SCAN+rVV10", "starting_structure": "a calculated one from the Open Quantum Materials Database"}, "ground_state": {"method": "r²SCAN+rVV10", "program": "dft", "energy_above_hull_meV_per_atom": 0, "magnetic_order": "antiferromagnetic"}, "notes_on_the_results": {"notes": ["Electrons: 120 mₑ in the ab plane and 2100 along c, with a harmonic mean of 180. Their density-of-states mass, with all bands and valleys, is 26.0 mₑ. Two bands of one spin meet at the edge, to within 5 meV.", "The conduction bottom is probably gadolinium's empty 4f level, as it chiefly was in 161 of the 162 similar crystals with such heavy electrons whose edges we analysed. The electrons' masses then depend strongly on where that level falls, and in one repeat a second code's was nearly three times as heavy.", "The remaining notes are on the crystal's structure and ground state.", "The ground state's band edges weren't searched for again with spin–orbit coupling, so its gap with that may be too wide."], "on_the_method": {"known_error": "We have no test on magnets or on bands as narrow as its electrons', whose masses depend strongly on the functional, and whose real carriers often hop as small polarons."}}, "run_times": {"this_property": ["r²SCAN+rVV10 single point with band energies, 9 runs (32 atoms, 144 k-points, spin-polarised): from 1.9 min (bands at 2 k-points) to 10 min (bands at 160 k-points) on 16 vCPUs, summing to 52 min.", "BoltzTraP2, band interpolation and Boltzmann transport (32 atoms, 40 bands, 336 irreducible k-points): 9 s on 4 vCPUs (AMD EPYC).", "Together these used 14 vCPU-hours."]}}